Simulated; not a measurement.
{"formula": "Dy4Po3S4", "space_group": "C2/m", "property": "Bader charges", "method": {"name": "r²SCAN+rVV10, with Bader's analysis of the density", "program": "our DFT code", "known_error": "In our tests on ten compounds of lanthanides with 4f in the core, our DFT code's charge on the lanthanide was 0.03 to 0.08 e higher than VASP's, and no other element's differed by more."}, "notes": ["Sites are numbered by element in the order of the structure's list, and are given only where an element's atoms differ by 0.05 e or more.", "A Bader charge is not an oxidation state: in a salt it's usually smaller, and in an alloy it also counts how the atoms share the space.", "Our own script averages the atoms' charges, and gives any maximum of the density on a bond between two like atoms of a non-metal or metalloid to those atoms.", "The values leave out spin–orbit coupling.", "The remaining notes are on the crystal's structure and ground state.", "Nearly all the compounds of Po from which the hull is built are copies of like elements' compounds, so a missing competing phase is likelier than usual.", "Dy is calculated as trivalent, with its 4f electrons held in the core, so their moment and levels are left out. Its PAW file is pslibrary's, regenerated with an added f projector that was set by agreement with VASP.", "Without spin–orbit coupling, the gap in r²SCAN+rVV10 of a compound of Pb, Bi or Po can be far wider than the real one, as it is in PbTe and Bi₂Te₃.", "With spin–orbit coupling a gap in r²SCAN+rVV10 is usually too narrow, so it needn't be nearer the real one than the gap without.", "The ground state's values with spin–orbit coupling are our DFT code's without it, plus the changes that VASP finds in r²SCAN, since our DFT code can't add it with our PAW files that hold 4f electrons in the core."], "caution": "The crystal's structure or ground state is in some doubt; see the notes after the results.", "structure": {"cell": {"a": 6.717, "b": 14.007, "c": 6.698, "beta": 102.29}, "sites": [["Dy", "8j", 0.2363, 0.3376, 0.7427], ["Po", "2a", 0, 0, 0], ["Po", "4i", 0.3578, 0, 0.6454], ["S", "4g", 0, 0.2791, 0], ["S", "4h", 0, 0.2127, 0.5]], "relaxed_in": "r²SCAN+rVV10", "starting_structure": "a guess, made by putting other elements into another crystal's structure, with its cell estimated from like compounds, by learned potentials and a fit to DFT's volumes"}, "values": {"mean_charges_e": {"Dy": 1.88, "Po": -0.77, "S": -1.31}, "charges_of_unlike_sites_e": {"Po1": -1.09, "Po2": -0.6}, "mean_basin_volumes_Å3": {"Dy": 16.5, "Po": 43.3, "S": 28.0}}, "ground_state": {"method": "r²SCAN+rVV10", "program": "our DFT code", "energy_above_hull_meV_per_atom": 0, "magnetic_order_without_4f_moments": "none"}, "notes_on_the_results": {"notes": ["The remaining notes are on the crystal's structure and ground state.", "The ground state's band edges weren't searched for again with spin–orbit coupling, so its gap with that may be too wide."]}, "run_times": {"this_property": ["Our DFT code, r²SCAN+rVV10 single point with Bader charges (11 atoms, 135 k-points): 21 s on 16 vCPUs (Intel Xeon)."]}}